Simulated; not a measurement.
{"formula": "Ag2MnP2S6", "space_group": "C2/c", "property": "one free layer's structure and bands, and the energy to peel it off the crystal", "method": {"name": "r²SCAN+rVV10, with HSE06 for the gap that is marked so", "program": "dft", "known_error": "Layers with moments or a Hubbard U are all but untested against measurement, and in our tests of r²SCAN+rVV10 on others its exfoliation energies lay within the wide scatter of measurements for three crystals and 35% under the one measurement for a fourth, the gaps of 11 monolayers were on average a fifth narrower than tunnelling spectra give on a substrate (which itself narrows them), and the ionisation energies of three dichalcogenides were within 0.15 eV of the usual values on a substrate, so that with the narrow gaps their affinities came out 0.4 to 0.6 eV too large, while wide-gap BN's ionisation energy was 1.5 eV too small. Those tests were all without HSE06."}, "notes": ["The gap is called direct or indirect in the zone of the layer's magnetic cell.", "The layer's values leave out spin–orbit coupling.", "The free layer keeps the order of spins that it has within the crystal, and no other was tried.", "The layer was relaxed with about 14 Å of vacuum between its images, keeping its symmetry, and wasn't tested for distortions or unstable vibrations. Its cell is converged to about 0.3% by its stress, with any steps made between relaxations in fixed cells.", "The space group and the ground state are the bulk crystal's, as are the sizes of the errors in the later notes, though their warnings about the method hold for the layer too.", "The remaining notes are on the crystal's structure and ground state.", "Without a U, the gap in r²SCAN+rVV10 of a compound with moments on an open d shell can be several times too narrow.", "r²SCAN+rVV10 can choose the wrong magnetic order, or give one to a crystal that really has none."], "caution": "Some of these results are doubtful; see the notes after them.", "values": {"exfoliation_energy_meV_per_Å2": 20.5, "exfoliation_energy_meV_per_atom": 64, "layer_band_gap_eV": 2.31, "layer_gap_is_direct": true, "layer_valence_top_at": "Γ", "layer_conduction_bottom_at": "Γ", "layer_band_gap_hse06_eV": 3.29, "layer_ionisation_energy_eV": 5.84, "layer_electron_affinity_eV": 3.53, "layer_magnetic_order": "antiferromagnetic", "layer_thickness_between_outermost_nuclei_Å": 3.43, "layer_strain_when_freed_percent": {"least": -0.3, "greatest": -0.2}, "layer_spacing_in_the_crystal_Å": 6.56, "shortest_contact_between_layers_Å": 3.33}, "structure": {"free_layer": {"layer_group_in_its_standard_setting": "p312", "cell": {"a": 6.297, "b": 10.905, "gamma": 90.0}, "columns": ["element", "x", "y", "height_Å", "moment_within_its_sphere_μB"], "atoms": [["Ag", 0.0004, 0.0001, -1.446, 0.0], ["Ag", 0.5004, 0.5001, -1.446, 0.0], ["Ag", 0.4996, 0.5001, 1.446, 0.0], ["Ag", 0.9996, 0.0001, 1.446, 0.0], ["Mn", 0.0, 0.6667, 0.0, 4.36], ["Mn", 0.5, 0.1667, 0.0, -4.36], ["P", 0.0002, 0.3335, -1.125, 0.0], ["P", 0.5002, 0.8335, -1.125, 0.0], ["P", 0.4998, 0.8335, 1.125, 0.0], ["P", 0.9998, 0.3335, 1.125, 0.0], ["S", 0.3901, 0.0004, -1.717, -0.01], ["S", 0.8901, 0.5004, -1.717, 0.01], ["S", 0.3049, 0.6948, -1.716, 0.01], ["S", 0.8049, 0.1948, -1.716, -0.01], ["S", 0.3058, 0.3052, -1.715, -0.02], ["S", 0.8058, 0.8052, -1.715, 0.02], ["S", 0.1942, 0.8052, 1.715, 0.02], ["S", 0.6942, 0.3052, 1.715, -0.02], ["S", 0.1951, 0.1948, 1.716, -0.01], ["S", 0.6951, 0.6948, 1.716, 0.01], ["S", 0.1099, 0.5004, 1.717, 0.01], ["S", 0.6099, 0.0004, 1.717, -0.01]], "relaxed_in": "r²SCAN+rVV10"}, "bulk_crystal": {"cell": {"a": 6.319, "b": 10.925, "c": 13.271, "beta": 98.62}, "sites": [["Ag", "8f", 0.0413, 0.082, 0.3657], ["Mn", "4e", 0, 0.4176, 0.25], ["P", "8f", 0.0301, 0.2507, 0.8355], ["S", "8f", 0.064, 0.4179, 0.62], ["S", "8f", 0.1505, 0.1127, 0.6179], ["S", "8f", 0.1506, 0.2777, 0.1231]], "relaxed_in": "r²SCAN+rVV10", "starting_structure": "a guess, made by putting other elements into another crystal's structure, and relaxing or resizing it with learned potentials"}}, "ground_state": {"method": "r²SCAN+rVV10", "program": "dft", "energy_above_hull_meV_per_atom": 0, "magnetic_order": "antiferromagnetic"}, "notes_on_the_results": {"notes": ["Where the edges lie is less sure than the gap, since other valleys may come close.", "In HSE06, by the DFT code, at the same positions and without spin–orbit coupling, the layer's gap is 3.29 eV. The crystal's gap in HSE06 is 3.28 eV.", "The cell given is the layer's magnetic one, with 2 times the area of its chemical cell.", "The shortest contact between the crystal's layers is Ag–S, which may be partly a chemical bond, unlike those in the van der Waals crystals of our tests."]}, "run_times": {"this_property": ["r²SCAN+rVV10 single point, 10 runs (spin-polarised): from 19 s (22 atoms, 12 k-points, cell with vacuum) to 55 s (44 atoms, 36 k-points) on 16 vCPUs (AMD EPYC), summing to 5.7 min.", "r²SCAN+rVV10 relaxation in a fixed cell, 4 runs (22 atoms, 12 k-points, spin-polarised, cell with vacuum): from 30 s (6 steps) to 49 s (7 steps) on 16 vCPUs (AMD EPYC), summing to 2.6 min.", "r²SCAN+rVV10 single point with band energies, 2 runs (22 atoms, 12 k-points, spin-polarised, cell with vacuum): 37 s (bands at 5 k-points) and 77 s (bands at 34 k-points) on 16 vCPUs (AMD EPYC).", "HSE06 single point with band energies, 2 runs (spin-polarised): 68 s (44 atoms, 8 k-points, bands at 3 k-points) and 72 s (22 atoms, 4 k-points, bands at 1 k-point, cell with vacuum) on 32 vCPUs (AMD EPYC).", "Together these used 4.0 vCPU-hours."]}}